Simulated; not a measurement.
{"property": "hyperfine couplings of a paramagnetic defect, as ESR and ENDOR would see them", "host": "quartz-type GeO₂", "formula": "GeO2", "defect": "F on a site of O next to Y on a site of Ge", "symbol": "F_O–Y_Ge", "charge": 1, "spin_S": "1/2", "method": "Every coupling is calculated by DFT, and not measured, in the plane-wave PAW program VASP 6.6.1 (a patched build), with the tensors as in Szász, Hornos, Marsman and Gali (Phys. Rev. B 88, 075202). Each is under its method's name: the screened hybrid HSE06; DD-PBE0, an unscreened hybrid with a share of 1/ε∞ = 0.339 of exact exchange (with ε∞ from r²SCAN in our DFT code); the meta-GGA r²SCAN; or the GGA PBEsol. With less exact exchange a trapped carrier tends to spread further. The cell has 126 sites, on r²SCAN's lattice from our DFT code, with the Γ point alone, a cutoff of 400 eV and the PAW files F, Ge_d_GW, O and Y_sv. The starting structure and the spin came from an earlier search over sites, shapes and spins, in r²SCAN and HSE06 in our DFT code. HSE06 relaxed it at that spin, aiming at forces under 0.05 eV/Å. Each method was then made self-consistent at that one structure and spin, from HSE06's orbitals. The contact term includes VASP's perturbative term for the core's polarisation at F and O, which VASP finds with a GGA's potential in every method. It leaves out the frozen core's polarisation at Ge and Y. The calculation is scalar-relativistic, with no spin–orbit coupling, and so has no g shift and no orbital term. It has no vibrations either. Nuclear spins, moments and abundances are from EasySpin's table, after Stone (IAEA INDC(NDS)-0658 and 0650).", "lab_check": "For nuclei other than transition-metal guests' own, the method passed its check against 73 measured couplings of 45 centres: HSE06's median error in a coupling's size was 7%, with 65 within 30%. DD-PBE0's was 7%, r²SCAN's 10% and PBEsol's 19%. HSE06's median error in 16 measured quadrupole couplings' sizes was 8%, and 58 of 71 centres had the point group of their source's model. Signs weren't checked, and many of the measured values were read from abstracts or from others' tables. Another 8 measured centres have no finished calculation.", "known_error": "In tests in HSE06 on a few centres, the largest coupling of the atom with the most spin changed by up to 7% in a cell twice as large (5 centres, in SiC, AlN, Si₃N₄ and HfO₂), by up to 3% with a higher cutoff and finer grids (9 centres), and by under 1% when relaxed further (10). In the first two of those tests, weaker couplings changed by up to 11% and 6%. All of those were at the Γ point. For five more centres in smaller cells of InGaZnO₄, In₂O₃ and ZnO, three of them at a mean-value point, the higher cutoff and finer grids changed none by over 4%. In narrower gaps the spin reaches further, and the errors are larger: for Se⁺ in Si, in PBEsol, 512 sites on a mesh changed the nearest Si's coupling by about 20%, and a weaker one by over a factor of two. Each PAW file was tested on a few small radicals or free ions, against all-electron X2C in PySCF in the same functional, with the coupling's operator by our own code. Each isotope below has VASP's error in a for the worst test with s-like spin, and for the worst with pure p or d spin, whose a comes from polarisation alone, where there was such a test. Those errors are percentages of the all-electron HSE06 value, and a positive one lies on the side away from zero. With p or d spin, much of r²SCAN's and PBEsol's difference from HSE06 in a is this error in the core's treatment, so b and the atoms' spins compare the functionals more fairly. The field gradients weren't tested in that way. Quadrupole couplings of B, Zn, Ga, Ge and In may be somewhat off. Searching 61 defects again, with three times the random moves, found a lower state at 7 of their 183 stable charges (4%).", "definitions": "Couplings are for H = S·A·I, with the state's whole spin S, and include the sign of the isotope's magnetic moment. The isotropic part a is the contact term. The axial part b is half of the dipolar principal value of largest size, so an axial tensor has a + 2b along its axis and a − b across it. At g = 2, 28.0 MHz splits a line by 1 mT. Vzz is the electric field gradient's principal value of largest size, and η is |Vxx − Vyy|/|Vzz|. In the methods other than HSE06, b and Vzz are from the principal values whose axes lie nearest to HSE06's. An atom's spin is the net spin, in electrons, of all the space that is nearer to it than to any other atom, so a vacancy's is shared among its neighbours. The parts by angular momentum are those within its PAW sphere, which misses much of a diffuse orbital and can take in some of a neighbour's. Places are in Å from the defect's middle. They and the axes are in the Cartesian frame of the primitive cell below. A small v is a vacancy.", "structure_in_HSE06": {"in_words": "One Y lies between the sites, with 5 O at 2.00 to 2.76 Å and 1 F at 2.19 Å. One F lies 0.72 Å from a 2-fold site of O, with 1 Ge at 1.82 Å and 1 Y at 2.19 Å. A 4-fold site of Ge is empty, 1.19 Å from the Y and 2.32 Å from the F. Those two atoms are 2.19 Å apart.", "atoms_as_element_x_y_z_spin": ["Y -0.52 0.68 -0.24 -0.01", "F 1.37 -0.43 -0.20 0.00", "O -0.80 -1.16 1.63 0.94", "O -1.68 -0.80 -1.06 0.03", "Ge 2.15 -0.95 -1.76 0.00", "O -1.55 1.66 1.16 0.00", "O -1.52 2.11 -1.90 0.00"]}, "spin_on_all_atoms_by_element": {"HSE06": {"F": 0.0, "Ge": -0.01, "O": 1.02, "Y": -0.01}, "DD-PBE0": {"F": 0.0, "Ge": -0.01, "O": 1.01, "Y": -0.01}, "r²SCAN": {"F": 0.0, "Ge": -0.01, "O": 1.02, "Y": -0.01}, "PBEsol": {"F": 0.0, "Ge": -0.01, "O": 1.02, "Y": -0.01}}, "isotopes": {"¹⁹F": {"I": "1/2", "γ/2π_MHz/T": 40.078, "natural_abundance_percent": 100.0, "tests_on_radicals": {"with s-like spin": {"all_electron_a_in_HSE06_MHz": 999, "VASP's_error_percent": {"HSE06": -1, "r²SCAN": 7, "PBEsol": 0}}, "with pure p spin": {"all_electron_a_in_HSE06_MHz": 153, "VASP's_error_percent": {"HSE06": 32, "r²SCAN": 205, "PBEsol": 59}}, "VASP's_error_in_b_in_HSE06_percent": 1}}, "⁸⁹Y": {"I": "1/2", "γ/2π_MHz/T": -2.095, "natural_abundance_percent": 100.0, "tests_on_radicals": {"with pure d spin": "none", "with s-like spin": {"all_electron_a_in_HSE06_MHz": -782, "VASP's_error_percent": {"HSE06": 3, "r²SCAN": 4, "PBEsol": 3}}, "VASP's_error_in_b_in_HSE06_percent": 8}}, "¹⁷O": {"I": "5/2", "γ/2π_MHz/T": -5.774, "Q_barn": -0.0256, "natural_abundance_percent": 0.038, "tests_on_radicals": {"with s-like spin": {"all_electron_a_in_HSE06_MHz": -275, "VASP's_error_percent": {"HSE06": 3, "r²SCAN": 15, "PBEsol": 6}}, "with pure p spin": {"all_electron_a_in_HSE06_MHz": -58.8, "VASP's_error_percent": {"HSE06": 5, "r²SCAN": 69, "PBEsol": 19}}, "VASP's_error_in_b_in_HSE06_percent": 2}}, "⁷³Ge": {"I": "9/2", "γ/2π_MHz/T": -1.49, "Q_barn": -0.19, "natural_abundance_percent": 7.73, "tests_on_radicals": {"with s-like spin": {"all_electron_a_in_HSE06_MHz": -209, "VASP's_error_percent": {"HSE06": -3, "r²SCAN": -4, "PBEsol": 0}}, "with pure p spin": {"all_electron_a_in_HSE06_MHz": -60.2, "VASP's_error_percent": {"HSE06": -12, "r²SCAN": -18, "PBEsol": 1}}, "VASP's_error_in_b_in_HSE06_percent": -1}}}, "about_the_shells": "No symmetry was imposed on the runs. The approximate point group has those of the crystal's operations that keep the nearby atoms within 0.07 Å (0.2 Å in a flexible network, if its bonds match), and the main spins and their couplings within 15%, in HSE06 or on a mesh if one was run. Spins and tensors are averaged over it, since the supercell and its k-point often have less symmetry than the defect. Where they split like nuclei by more than that, the group found is too low. A shell is the nuclei of one element that lie about as far from the defect's middle and whose principal values match within about 5% of the largest, by symmetry or by chance. Its values are their mean, and its place, neighbours and axis are those of one of them. Only the defect's own atoms, those with the most spin and the most strongly coupled are given, and none that lies nearly as close to the defect's image in the next cell. The values are for one frozen structure, whose spin can be gathered on fewer atoms than ESR finds. A real centre that hops or tunnels between like distortions shows their average, and one on another of the host's sites may differ.", "approximate_point_group": "C1", "shells": [{"nucleus": "¹⁹F", "count": 1, "role": "the defect's own", "place_Å": "1.37 -0.43 -0.20", "from_the_nearest_atom_with_the_most_spin_Å": 2.94, "neighbours": "1 Ge at 1.82 Å and 1 Y at 2.19 Å", "spin_on_each_atom": {"HSE06": -0.001, "DD-PBE0": -0.001, "r²SCAN": -0.001, "PBEsol": -0.001}, "isotropic_a_MHz": {"HSE06": -4.28, "DD-PBE0": -4.65, "r²SCAN": -5.93, "PBEsol": -5.03}, "core's_part_of_a_in_HSE06_MHz": 0.14, "axial_b_MHz": {"HSE06": 2.17, "DD-PBE0": 2.2, "r²SCAN": 1.93, "PBEsol": 1.93}, "principal_values_in_HSE06_MHz": [-6.75, -6.16, 0.06], "axis_of_b_in_HSE06": "0.79 0.25 -0.56"}, {"nucleus": "⁸⁹Y", "count": 1, "role": "the defect's own", "place_Å": "-0.52 0.68 -0.24", "from_the_nearest_atom_with_the_most_spin_Å": 2.63, "neighbours": "5 O at 2.00 to 2.76 Å and 1 F at 2.19 Å", "spin_on_each_atom": {"HSE06": -0.005, "DD-PBE0": -0.005, "r²SCAN": -0.006, "PBEsol": -0.006}, "spin_in_its_sphere_in_HSE06": {"s": -0.001, "p": -0.002, "d": -0.006}, "isotropic_a_MHz": {"HSE06": 2.9, "DD-PBE0": 2.83, "r²SCAN": 3.34, "PBEsol": 3.92}, "axial_b_MHz": {"HSE06": 0.04, "DD-PBE0": 0.04, "r²SCAN": 0.1, "PBEsol": 0.05}, "principal_values_in_HSE06_MHz": [2.98, 2.9, 2.83]}, {"nucleus": "¹⁷O", "count": 1, "role": "the one with the most spin in HSE06", "place_Å": "-0.80 -1.16 1.63", "neighbours": "1 Ge at 1.80 Å and 1 Y at 2.63 Å", "spin_on_each_atom": {"HSE06": 0.941, "DD-PBE0": 0.96, "r²SCAN": 0.895, "PBEsol": 0.779}, "spin_in_its_sphere_in_HSE06": {"s": 0.012, "p": 0.736}, "isotropic_a_MHz": {"HSE06": -44.0, "DD-PBE0": -50.6, "r²SCAN": -97.7, "PBEsol": -22.6}, "core's_part_of_a_in_HSE06_MHz": 116, "axial_b_MHz": {"HSE06": -136, "DD-PBE0": -138, "r²SCAN": -131, "PBEsol": -112}, "principal_values_in_HSE06_MHz": [-317, 94.3, 90.6], "axis_of_b_in_HSE06": "0.32 0.53 0.78", "quadrupole_coupling_eQVzz/h_MHz": {"HSE06": -14.4, "DD-PBE0": -14.7, "r²SCAN": -13.5, "PBEsol": -10.9}, "η_in_HSE06": 0.83}, {"nucleus": "⁷³Ge", "count": 1, "place_Å": "0.06 -2.61 2.28", "from_the_nearest_atom_with_the_most_spin_Å": 1.8, "neighbours": "4 O at 1.73 to 1.80 Å", "spin_on_each_atom": {"HSE06": -0.008, "DD-PBE0": -0.008, "r²SCAN": -0.01, "PBEsol": -0.008}, "spin_in_its_sphere_in_HSE06": {"s": -0.007, "p": -0.014, "d": 0.006}, "isotropic_a_MHz": {"HSE06": 21.7, "DD-PBE0": 22.2, "r²SCAN": 21.7, "PBEsol": 20.7}, "axial_b_MHz": {"HSE06": 0.46, "DD-PBE0": 0.54, "r²SCAN": 0.46, "PBEsol": 0.32}, "principal_values_in_HSE06_MHz": [22.6, 21.3, 21.1], "axis_of_b_in_HSE06": "-0.45 0.84 -0.30", "quadrupole_coupling_eQVzz/h_MHz": {"HSE06": -19.6, "DD-PBE0": -20.5, "r²SCAN": -17.8, "PBEsol": -15.5}, "η_in_HSE06": 0.73}, {"nucleus": "¹⁷O", "count": 1, "place_Å": "-1.68 -0.80 -1.06", "from_the_nearest_atom_with_the_most_spin_Å": 2.85, "neighbours": "1 Ge at 1.71 Å and 1 Y at 2.05 Å", "spin_on_each_atom": {"HSE06": 0.033, "DD-PBE0": 0.023, "r²SCAN": 0.061, "PBEsol": 0.12}, "spin_in_its_sphere_in_HSE06": {"s": 0.001, "p": 0.03}, "isotropic_a_MHz": {"HSE06": -9.06, "DD-PBE0": -8.38, "r²SCAN": -13.8, "PBEsol": -9.96}, "core's_part_of_a_in_HSE06_MHz": 4.78, "axial_b_MHz": {"HSE06": -5.91, "DD-PBE0": -4.33, "r²SCAN": -10.2, "PBEsol": -18.3}, "principal_values_in_HSE06_MHz": [-20.9, -3.22, -3.09], "axis_of_b_in_HSE06": "0.07 -0.42 0.91", "quadrupole_coupling_eQVzz/h_MHz": {"HSE06": -5.74, "DD-PBE0": -5.86, "r²SCAN": -5.37, "PBEsol": -4.87}, "η_in_HSE06": 0.15}, {"nucleus": "⁷³Ge", "count": 1, "place_Å": "-3.33 -0.71 -1.48", "from_the_nearest_atom_with_the_most_spin_Å": 4.03, "neighbours": "4 O at 1.71 to 1.77 Å", "spin_on_each_atom": {"HSE06": 0.0, "DD-PBE0": 0.0, "r²SCAN": 0.0, "PBEsol": 0.0}, "isotropic_a_MHz": {"HSE06": 0.85, "DD-PBE0": 0.59, "r²SCAN": 1.92, "PBEsol": 3.35}, "axial_b_MHz": {"HSE06": -0.06, "DD-PBE0": -0.05, "r²SCAN": -0.08, "PBEsol": -0.11}, "principal_values_in_HSE06_MHz": [0.95, 0.88, 0.74], "axis_of_b_in_HSE06": "0.99 0.05 0.11", "quadrupole_coupling_eQVzz/h_MHz": {"HSE06": 29.5, "DD-PBE0": 30.6, "r²SCAN": 27.5, "PBEsol": 25.4}, "η_in_HSE06": 0.56}, {"nucleus": "⁷³Ge", "count": 1, "place_Å": "1.65 -4.64 0.45", "from_the_nearest_atom_with_the_most_spin_Å": 4.41, "neighbours": "4 O at 1.73 to 1.74 Å", "spin_on_each_atom": {"HSE06": 0.0, "DD-PBE0": 0.0, "r²SCAN": 0.0, "PBEsol": 0.0}, "isotropic_a_MHz": {"HSE06": 0.78, "DD-PBE0": 0.72, "r²SCAN": 1.02, "PBEsol": 1.2}, "axial_b_MHz": {"HSE06": -0.02, "DD-PBE0": -0.01, "r²SCAN": -0.02, "PBEsol": -0.03}, "principal_values_in_HSE06_MHz": [0.8, 0.79, 0.74], "quadrupole_coupling_eQVzz/h_MHz": {"HSE06": 7.19, "DD-PBE0": 7.49, "r²SCAN": 6.53, "PBEsol": 6.01}, "η_in_HSE06": 0.88}, {"nucleus": "⁷³Ge", "count": 1, "place_Å": "1.65 -0.67 4.22", "from_the_nearest_atom_with_the_most_spin_Å": 3.6, "neighbours": "4 O at 1.73 to 1.74 Å", "spin_on_each_atom": {"HSE06": -0.001, "DD-PBE0": -0.001, "r²SCAN": -0.001, "PBEsol": 0.0}, "isotropic_a_MHz": {"HSE06": 0.68, "DD-PBE0": 0.58, "r²SCAN": 0.94, "PBEsol": 1.08}, "axial_b_MHz": {"HSE06": -0.06, "DD-PBE0": -0.06, "r²SCAN": -0.06, "PBEsol": -0.07}, "principal_values_in_HSE06_MHz": [0.75, 0.73, 0.57], "axis_of_b_in_HSE06": "0.70 0.03 0.71", "quadrupole_coupling_eQVzz/h_MHz": {"HSE06": -10.6, "DD-PBE0": -10.7, "r²SCAN": -10.2, "PBEsol": -9.64}, "η_in_HSE06": 0.83}], "agreement_between_methods": {"about": "Each is against HSE06. The overlap is 1 − Σ|s − s′|/Σ(|s| + |s′|) over all atoms, and is 1 where their spins are the same. The counts and the mean are over the shells above that have a principal value of 5 MHz or more in HSE06, and the mean is of the changes' sizes, in the principal value whose axis lies nearest to that of HSE06's largest.", "DD-PBE0": {"overlap_of_the_atoms'_spins": 0.98, "shells_with_the_same_sign_of_a": "4 of 4", "same_strongest_shell": true, "mean_change_in_the_largest_principal_value_percent": 8}, "r²SCAN": {"overlap_of_the_atoms'_spins": 0.95, "shells_with_the_same_sign_of_a": "4 of 4", "same_strongest_shell": true, "mean_change_in_the_largest_principal_value_percent": 24}, "PBEsol": {"overlap_of_the_atoms'_spins": 0.84, "shells_with_the_same_sign_of_a": "4 of 4", "same_strongest_shell": true, "mean_change_in_the_largest_principal_value_percent": 39}}, "host_crystal": {"space_group": "P3_121", "primitive_cell_Å": ["4.9873 0.0000 0.0000", "-2.4936 4.3191 0.0000", "0.0000 0.0000 5.6746"], "supercell_matrix": [[0, 1, -2], [2, -1, 0], [-3, -2, 0]], "nearest_image_Å": 12.4}, "run_times": ["a rough start in PBEsol or PBEsol+U, an HSE06 relaxation, and the couplings in HSE06 and then in the three other methods, in VASP (126 atoms): 5,788 s on 16 vCPUs (Intel Xeon)."]}